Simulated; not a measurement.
{"formula": "AlCrTaO6", "space_group": "P4_2nm", "property": "magnetic ground state among collinear orders", "method": {"name": "r²SCAN+U (U = 1 eV on Cr)", "program": "dft", "known_error": "On oxides and halides with a U in our tests, it told rightly whether a magnet has a net moment or is an antiferromagnet in 158 of 184, missed measured ordered moments by 0.3 μB on average, and gave an order to 10 of 11 that really have none. Its competing phases and elements may have used any of our builds. Put on one zero, their energies agreed within 0.13 meV per atom in nine of ten, but about one magnetic run in fifty ended in another state."}, "notes": ["The moments are spins alone, and a site's is that within a sphere whose radius is about 0.4 of its atom's shortest bond.", "A label such as O2 counts that element's sites, in the structure's order.", "The values with spin–orbit coupling rest on a further run, with no atom moved and the spins started along c. All the others leave it out."], "caution": "Some of these results are doubtful; see the notes after them.", "values": {"magnetic_order": "ferromagnetic", "kind_of_order_is_decided_in_this_method": true, "net_moment_μB_per_formula_unit": 2.0, "magnetisation_T": 0.26, "site_moments_μB": {"Cr": 1.77, "O2": -0.06}, "with_spin_orbit": {"sizes_of_spin_moments_μB": {"Cr": 1.77}, "net_spin_moment_μB_per_formula_unit": 2.0}, "without_it_on_the_same_k_points": {"sizes_of_spin_moments_μB": {"Cr": 1.77}, "net_spin_moment_μB_per_formula_unit": 2.0}, "list_of_orders": [{"order": "parallel spins", "energy_meV_per_magnetic_atom": 0}, {"order": "spins opposed in all of the Cr–Cr pairs at 4.52 Å, half at 5.45 Å and none at 6.39 Å", "energy_meV_per_magnetic_atom": 1.7}, {"order": "spins opposed in none of the Cr–Cr pairs at 4.52 Å, half at 5.45 Å and none at 6.39 Å", "energy_meV_per_magnetic_atom": 2.9}, {"order": "spins opposed in half of the Cr–Cr pairs at 4.52 Å, half at 5.45 Å and all at 6.39 Å", "energy_meV_per_magnetic_atom": 3.2}]}, "structure": {"cell": {"a": 4.515, "c": 8.84}, "sites": [["Al", "2a", 0, 0, 0], ["Cr", "2a", 0, 0, 0.331], ["Ta", "2a", 0, 0, 0.6618], ["O", "4c", 0.1904, 0.1904, 0.165], ["O", "4c", 0.2019, 0.2019, 0.8368], ["O", "4c", 0.2029, 0.2029, 0.4971]], "relaxed_in": "r²SCAN+U (U = 1 eV on Cr)", "starting_structure": "a calculated one from the Alexandria database"}, "ground_state": {"method": "r²SCAN+U", "program": "dft", "energy_above_hull_meV_per_atom": 59}, "notes_on_the_results": {"notes": ["By their coarse meshes of k-points, the list's energies can be several meV off.", "This is the lowest state found from 14 collinear starts. The list's distances and energies, per Cr, are from rougher runs with fewer k-points, on the structure relaxed from parallel spins. With the full k-points, and relaxed only where that promised a gain, the best other state of short period lies 3.8 meV per Cr higher. An order that turns over less often, as with two layers up and two down, or unevenly, as with one spin in four, lies closer to parallel spins, at +1.7 meV per Cr with the full k-points, but isn't counted as the best other state. At least one more order whose period is longer than the shortest in its direction lies closer too, and isn't counted either. The list leaves out further states, from +3.3 up.", "The electrons with a U may settle in several states, and this is the lowest that a search found in this cell.", "In our tests on oxides of tetravalent or pentavalent Cr, so narrow a gap in r²SCAN with a U was typically a quarter of HSE06's. So it may be several times too narrow, though the only one that we could set against measurement was too wide."]}}